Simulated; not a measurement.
{"formula": "Ba8Pd3Pt2", "space_group": "C2/m", "property": "relaxed structure and formation energy", "method": {"name": "r²SCAN", "program": "our DFT code", "known_error": "On alloys and other crystals with few anions or none in our tests, it missed measured formation enthalpies by 0.05 eV per atom and volumes by 1.5% on average. Its competing phases and elements may have used any of our builds. Put on one zero, their energies agreed within 0.13 meV per atom in nine of ten, but about one magnetic run in fifty ended in another state."}, "notes": ["A learned potential took the relaxation's first steps, and DFT finished it. No distortion of lower symmetry was looked for, except any that an order of spins or orbitals brings, so the crystal may be unstable against one.", "The values with spin–orbit coupling rest on a further run, with no atom moved. All the others leave it out. In our tests on six compounds, our DFT code and VASP differed by 0.01 eV per atom on average in the coupling's effect on the formation energy.", "The hull is built from a list of measured and predicted phases of these elements, in the same method. Most of those were relaxed by a learned potential and then loosely by DFT, which in a few left the potential's cell as it was.", "In our tests the cohesive energies of 22 transition metals missed by 0.4 eV per atom on average, and a compound carries its elements' errors in proportion.", "The states at the Fermi level are averaged over about 0.1 eV.", "A label such as Ba1 counts that element's sites, in the structure's order.", "The formation energy is relative to bcc Ba, fcc Pd (ferromagnetic in r²SCAN, unlike the real metal; the moments lower that metal by about 10 meV per Pd atom) and fcc Pt.", "Our list of phases has no other structure of this formula, so none was compared."], "values": {"formation_energy_eV_per_atom": -0.592, "energy_above_hull_meV_per_atom": 27, "cohesive_energy_eV_per_atom": 3.67, "band_gap_eV": 0.0, "states_at_fermi_level_per_eV_per_atom": 0.49, "unenhanced_sommerfeld_coefficient_mJ_per_K2_per_mol_of_atoms": 1.14, "density_g_per_cm3": 5.51, "volume_Å3_per_atom": 41.88, "magnetic_order": "none", "formation_energy_with_spin_orbit_eV_per_atom": -0.565, "band_gap_with_spin_orbit_eV": 0.0, "states_at_fermi_level_with_spin_orbit_per_eV_per_atom": 0.49, "dimensions_of_bonding": 3, "is_polar": false, "nearest_neighbours_Å": {"Ba–Pt": 3.1, "Ba–Pd": 3.13}, "neighbours": {"Ba1": "3 Pd (2 at 3.18 and 1 at 3.23 Å) and 1 Pt at 3.20 Å", "Ba2": "1 Pt at 3.10 Å and 2 Pd at 3.13 Å", "Ba3": "2 Pt at 3.15 and 3.19 Å and 2 Pd at 3.17 and 3.24 Å", "Pd1": "6 Ba (2 at 3.23 and 4 at 3.24 Å) [octahedron, angles 85 to 95°]", "Pd2": "6 Ba (2 at 3.13, 2 at 3.17 and 2 at 3.18 Å) [octahedron, angles 86 to 97°]", "Pt": "6 Ba at 3.10 to 3.20 Å [octahedron, angles 87 to 98°]"}, "lowest_mixture_of_other_formulas": [{"formula": "Ba2Pt", "space_group": "R-3m", "share_of_atoms": 0.462, "formation_energy_eV_per_atom": -0.723, "structure_is_from": "Alexandria"}, {"formula": "BaPd", "space_group": "P6_3/mmc", "share_of_atoms": 0.308, "formation_energy_eV_per_atom": -0.589, "structure_is_from": "the Materials Project"}, {"formula": "Ba2Pd", "space_group": "R3m", "share_of_atoms": 0.231, "formation_energy_eV_per_atom": -0.452, "structure_is_from": "OQMD"}], "energy_above_that_mixture_meV_per_atom": 27}, "structure": {"cell": {"a": 15.848, "b": 9.188, "c": 7.935, "beta": 109.54}, "sites": [["Ba", "4i", 0.1187, 0, 0.7395], ["Ba", "4i", 0.3751, 0, 0.2808], ["Ba", "8j", 0.128, 0.2375, 0.2679], ["Pd", "2a", 0, 0, 0], ["Pd", "4h", 0, 0.2526, 0.5], ["Pt", "4i", 0.2529, 0, 0.5143]], "relaxed_in": "r²SCAN", "before_relaxation": {"source": "a calculated one from the Alexandria database", "space_group": "C2/m", "cell": {"a": 16.007, "b": 9.283, "c": 7.941, "beta": 109.6}, "sites": [["Ba", "4i", 0.1192, 0, 0.7392], ["Ba", "4i", 0.3749, 0, 0.2758], ["Ba", "8j", 0.1283, 0.2384, 0.2665], ["Pd", "2a", 0, 0, 0], ["Pd", "4h", 0, 0.2535, 0.5], ["Pt", "4i", 0.2532, 0, 0.5135]]}}, "notes_on_the_results": {"notes": ["The relaxed crystal is itself among the listed phases, one from Alexandria.", "No lower state came from starting with parallel spins."]}, "run_times": {"relaxation_and_ground_state": ["The learned potential PET-MAD, first guess at the structure, which DFT may not use (13 atoms): 12 s on 4 vCPUs (AMD EPYC).", "Our DFT code, r²SCAN single point, 2 runs (13 atoms): 23 s (72 k-points, light settings) and 56 s (24 k-points, spin-polarised) on 4 vCPUs (AMD EPYC).", "Our DFT code, r²SCAN single point, 2 runs (13 atoms, 72 k-points, spin-polarised, light settings): 18 to 29 s each on 16 vCPUs (AMD EPYC).", "Our DFT code, r²SCAN relaxation, 2 runs (13 atoms): 23 s (64 k-points, 6 steps) and 29 s (168 k-points, 3 steps) on 16 vCPUs (AMD EPYC).", "Our DFT code, r²SCAN single point with band energies (13 atoms, 105 k-points, bands at 142 k-points): 34 s on 16 vCPUs (AMD EPYC).", "Our DFT code, r²SCAN single point with density of states (13 atoms, 48 k-points, 384-point k-mesh for the density of states): 25 s on 16 vCPUs (AMD EPYC).", "Our DFT code, r²SCAN+SOC single point with density of states (13 atoms, 48 k-points, 384-point k-mesh for the density of states): 76 s on 16 vCPUs (AMD EPYC).", "Together these used 68 vCPU-minutes."]}}